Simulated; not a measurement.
{"formula": "SrLaPd2As2", "space_group": "P-3m1", "property": "electric field gradients and quadrupole couplings", "method": {"name": "r²SCAN", "program": "dft", "known_error": "In our tests on 74 crystals, 83 quadrupole couplings of various elements lay typically 10% from the measured ones, and within 25% four times in five, though small ones can be far off."}, "notes": ["The gradients are for atoms at rest. Vzz is the tensor's principal value of largest size. A coupling is the size of eQVzz/h, for the isotope's tabulated quadrupole moment Q (Stone, IAEA, INDC(NDS)-0833, 2021)."], "caution": "Some of these results are doubtful; see the notes after them.", "values": {"sites": {"Sr": {"Vzz_1e21_V_per_m2": -2.34, "asymmetry": 0.0, "isotope": "87Sr", "quadrupole_coupling_size_MHz": 17.2, "highest_NQR_line_MHz": 2.87}, "La": {"Vzz_1e21_V_per_m2": -0.96, "asymmetry": 0.0, "isotope": "139La", "quadrupole_coupling_size_MHz": 4.78, "highest_NQR_line_MHz": 1.02}, "Pd": {"Vzz_1e21_V_per_m2": null}, "As": {"Vzz_1e21_V_per_m2": -10.2, "asymmetry": 0.0, "Vzz_axis": "along c", "isotope": "75As", "quadrupole_coupling_size_MHz": 76.5, "highest_NQR_line_MHz": 38.2}}}, "structure": {"cell": {"a": 4.346, "c": 8.469}, "sites": [["Sr", "1a", 0, 0, 0], ["La", "1b", 0, 0, 0.5], ["Pd", "2d", "1/3", "2/3", 0.256], ["As", "2d", "1/3", "2/3", 0.7389]], "relaxed_in": "r²SCAN", "starting_structure": "a calculated one from the Alexandria database"}, "ground_state": {"method": "r²SCAN", "program": "dft", "energy_above_hull_meV_per_atom": 0, "magnetic_order": "none"}, "notes_on_the_results": {"notes": ["In 10²¹ V/m², Vzz comes out as +11.3 (asymmetry 0.00) at Pd. That isn't given as a value, since it's what is left of large parts that cancel, on which our codes have disagreed.", "By Löwdin's projections, As's p orbital along the axis of Vzz holds 1.42 electrons, and the two across it 1.24 each on average. These counts move charge from anions to cations, so they compare only between sites with like neighbours, and to about 0.03 electron. In our tests an imbalance of under 0.2 electron followed the gradient poorly.", "At Sr and La, a coarser mesh of k-points may change the gradient by up to a quarter, or by 0.04 × 10²¹ V/m² where it is small."]}, "run_times": {"this_property": ["r²SCAN single point with electric field gradients (6 atoms, 3,630 k-points): 13 s on 16 vCPUs (AMD EPYC).", "r²SCAN single point with electric field gradients (6 atoms, 1,800 k-points): 25 s on 4 vCPUs (AMD EPYC).", "r²SCAN single point (6 atoms, 882 k-points): 26 s on 4 vCPUs (AMD EPYC).", "Together these used 6.9 vCPU-minutes."]}}